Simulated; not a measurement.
{"formula": "MnPd2Au", "space_group": "Fm-3m", "property": "magnetocrystalline anisotropy and orbital moments", "method": {"name": "r²SCAN with spin–orbit coupling, in the projected form, by second variation, summed by tetrahedra", "program": "dft", "known_error": "On 20 ferromagnetic metals in our tests, given their measured structures and orders, it had the measured easy direction for 16 and the anisotropy constant within a factor of two for 10, but another order can reverse its sign. r²SCAN has no unique form for spins that can tilt. On 60 random magnets with small cells, in the DFT code but with smearing, older PAW data and coarser k-meshes, the spin–orbit part in its multicollinear form, which we trust less, differed from the projected form's by a median of 21%, and had the other sign for 6. In the projected form, second variation came within 10% of self-consistent runs for 56 of the 58 of those that had both."}, "notes": ["These values belong to the calculated collinear order, which may well not be the real one, and another order would have others.", "With so heavy an element, second variation can be a third off a self-consistent result.", "The anisotropy is for 0 K, and includes the dipolar energy. We haven't tested the orbital moments against measurements.", "The remaining notes are on the crystal's structure and ground state.", "r²SCAN can give a metal moments that are too large, or that the real one lacks, and can choose the wrong order."], "caution": "The crystal's structure or ground state is in some doubt; see the notes after the results.", "structure": {"cell": {"a": 6.313}, "sites": [["Mn", "4a", 0, 0, 0], ["Pd", "8c", 0.25, 0.25, 0.25], ["Au", "4b", 0.5, 0.5, 0.5]], "relaxed_in": "r²SCAN", "starting_structure": "a calculated one from the Alexandria database"}, "values": {"anisotropy_constant_MJ_per_m3": -2.55, "anisotropy_energy_meV_per_magnetic_atom": -1.0, "easy_plane_at_right_angles_to": "c", "direction_is_clear_of_the_k_point_error": true, "orbital_moments_μB": {"spins along c": {"Mn": 0.018, "Au": 0.023}, "spins along a": {"Mn": 0.016, "Au": 0.009}}}, "ground_state": {"method": "r²SCAN", "program": "dft", "energy_above_hull_meV_per_atom": 64, "magnetic_order": "antiferromagnetic", "kind_of_order_is_decided_in_this_method": false}, "notes_on_the_results": {"notes": ["In the calculated order, spins are opposed in 2/3 of the Mn–Mn pairs at 4.46 Å and in none at 6.31 Å. The real crystal's pattern can be another.", "Spin–orbit coupling is added to the collinear state by second variation. In r²SCAN the spin moments within atomic spheres are Mn ±4.29, Au ±0.03 μB.", "The spins lie in the plane at right angles to c. Along c they cost 1.00 meV per magnetic atom more, so K = −2.55 MJ/m³, to within about 0.03 from the k-points and how they are summed. The order has less symmetry than the crystal, and this is for the domain whose spins are reversed by the shortest step along [011] and kept by that along [110].", "In meV per magnetic atom, the energy along a less that along c is made of −0.94 from spin–orbit coupling in second variation with smearing, −0.01 from removing the smearing and −0.05 from the dipolar fields between the atoms (without a sample's shape). Half the change in each element's spin–orbit energy is Mn +0.01, Pd −0.29, Au −0.66. That splits what two elements cause together equally between them, and would add up to the first part if second order were exact.", "Orbital moments are means over a site's atoms, projected on orthogonalised (Löwdin) atomic orbitals, in second variation, and positive where parallel to the atom's spin.", "The dipolar part is summed over the spin density of the run without spin–orbit coupling. It leaves out each atom's field on itself, taking an atom to be all the points that lie nearest to it.", "In its projected form, r²SCAN sees the spin density only along the direction that is being tested, so a tilt of the spins away from that direction has no exchange field.", "The finest k-mesh has 3,456 points. The directions' energies are summed on it by tetrahedra, which have no smearing but converge more slowly with the k-mesh. The density, the spin and orbital moments and the elements' shares have a Gaussian smearing of 0.1 eV. The PAW data and the cutoff, of 528 eV, are the defaults of the DFT code.", "The remaining notes are on the crystal's structure and ground state.", "The crystal lies 64 meV per atom above another structure of this formula, one from Alexandria in space group P4/mmm.", "The magnetic order is undecided, since the lowest states are too close to rank with confidence."]}, "run_times": {"this_property": ["r²SCAN single point (8 atoms, 432 k-points, spin-polarised): 34 s on 4 vCPUs (Intel Xeon).", "NumPy and SciPy, dipolar sum over the spin density: 7 s on 4 vCPUs (Intel Xeon).", "r²SCAN single point with force-theorem magnetic anisotropy, continued from the converged state (8 atoms, 432 k-points, 3,456-point k-mesh for the non-self-consistent bands, spin-polarised): 6.2 min on 4 vCPUs (Intel Xeon).", "Together these used 28 vCPU-minutes."]}}